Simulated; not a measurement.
{"formula": "Zr5SnSi2", "space_group": "I4/mcm", "property": "optical response and colour of a metal", "method": {"name": "r²SCAN", "program": "dft", "known_error": "In our tests on 21 metals, its reflectance near 633 nm missed the measured one by 4 percentage points in the median, but by 19 to 28 in copper, TiN and AuAl₂, and in an earlier test by 38 in VN."}, "notes": ["The spectrum is that of independent particles, without local fields or spin–orbit coupling. The free electrons' damping isn't calculated, but taken as 0.1 eV. The transitions between bands are smeared by 0.1 eV, and their lifetimes, which would smooth peaks and dips, are left out.", "A reflectance is a flat surface's at normal incidence, and the colour is that of its mirror reflection in daylight. They and ε are means over polarisations. The film is free-standing and has that mean ε, and the sunlight is AM1.5G. The sphere is far smaller than the wavelength, and a value for a range is a mean over photon energy.", "The lowest plasmon is taken as the first energy at which ε₁ rises through zero with an ε₂ under 2, or under 5 if that zero is sharp. The strongest peak of energy loss can lie far higher. Over 8 eV ε₁ often grazes zero, so the plasmon can be many eV wide, and another zero could have counted. Its energy hasn't been tested against measurement."], "structure": {"cell": {"a": 7.118, "c": 12.848}, "sites": [["Zr", "4c", 0, 0, 0], ["Zr", "16l", 0.1654, 0.6654, 0.1409], ["Sn", "4a", 0, 0, 0.25], ["Si", "8h", 0.3718, 0.8718, 0]], "relaxed_in": "r²SCAN", "starting_structure": "a calculated one from the Alexandria database"}, "values": {"unscreened_plasma_energy_of_free_electrons_eV": 2.29, "polarisation_of_plasmon_and_onset": "none, as they are those of the mean ε", "lowest_plasmon_eV": 16.93, "interband_onset_eV": null, "reflectance_percent": {"450 nm": 44, "550 nm": 47, "633 nm": 48, "650 nm": 48}, "permittivity_at_633_nm": {"ε1": 4.2, "ε2": 17}, "interband_ε2": {"0.5 eV": 91, "0.75 eV": 46, "1 eV": 26, "1.25 eV": 17, "1.5 eV": 16, "2 eV": 17, "3 eV": 12, "5 eV": 9.3}, "colour_CIELAB": {"L*": 74, "a*": 0, "b*": 3, "C*": 3}, "sunlight_absorbed_by_an_opaque_piece_percent": 48, "daylight_through_a_10_nm_film_percent": 28, "width_of_hyperbolic_range_eV": 0.0, "absorption_of_a_small_sphere_in_water_um2_per_um3": {"400 to 700 nm": 15, "700 to 1350 nm": 7.0}, "mean_interband_ε2_from_800_to_2500_nm": 34}, "ground_state": {"method": "r²SCAN", "program": "dft", "energy_above_hull_meV_per_atom": 13, "magnetic_order": "none"}, "notes_on_the_results": {"notes": ["The free electrons' plasma energy is 2.29 eV (2.2 across c and 2.4 along c). The mean ε₁ first rises through zero at 1.32 eV, but with an ε₂ of 17 that is too damped to count as a plasmon. The lowest zero that is sharp, or has little loss, is the plasmon at 16.93 eV.", "Up to 8 eV, the mean ε₂ of the transitions between bands has a local peak of 12 at 6.4 eV. It is already over 1 at 0.3 eV, the lowest energy that is looked at, so no onset is given. A clear window, in which it stays under 1 just above the plasmon, is looked for only where the plasmon lies under 5 eV.", "At 633 nm, depending on the polarisation, it reflects 49% across c and 46% along c, a contrast of 3 points.", "The absorption of a small sphere of it in water has no strong, clear peak between 0.5 and 5 eV, but rises to 49 μm² per μm³ by 5 eV. The sphere's plasmon needs ε₁ near −3.5 and a small ε₂.", "From 4.36 eV to 4.96 eV, ε₁ is negative for one polarisation and positive for another, and that is the widest of several such stretches. But to count as hyperbolic it has to be larger in size than ε₂ in both, and no such range is 0.05 eV wide. Within that stretch it comes nearest at 4.48 eV, where ε is 1.4 + 11i across c and −0.94 + 12i along c."]}, "run_times": {"this_property": ["r²SCAN single point with independent-particle optics (16 atoms, 200 k-points, 100-point k-mesh for the optics, 226 bands, k·p interpolation between the k-points): 1.9 min on 4 vCPUs (AMD EPYC)."]}}